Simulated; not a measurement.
{"formula": "C16H20O", "space_group": "P-1", "property": "relaxed structure and formation energy", "method": {"name": "r²SCAN+rVV10", "program": "dft", "known_error": "On molecular and organic crystals with hydrogen in our tests, none with a Hubbard U, it put 14 formation energies 0.1 eV per atom below their measured enthalpies, and made volumes 5% too small, on average. Its competing phases and elements may have used any of our builds. Put on one zero, their energies agreed within 0.13 meV per atom in nine of ten, but about one magnetic run in fifty ended in another state."}, "notes": ["The hull is built from a list of measured and predicted phases of these elements, in the same method. Most of those were relaxed by a learned potential and then loosely by DFT, which in a few left the potential's cell as it was.", "The formation energy leaves out zero-point energy, which matters with so much hydrogen.", "The cohesive energy is relative to free atoms, and not to free molecules.", "An organic compound can lie far above the hull and still keep, since its bonds change only over high barriers.", "The groups are judged by their atoms' distances, and leave out bonds to metals.", "A label such as C1 counts that element's sites, in the structure's order.", "The formation energy is relative to graphite, H₂ molecules and O₂ molecules.", "Our list of phases has no other structure of this formula, so none was compared.", "In a crystal of molecules, the gap in r²SCAN+rVV10 was typically 35 to 45% narrower than by G₀W₀ in our tests."], "values": {"formation_energy_eV_per_atom": -0.124, "energy_above_hull_meV_per_atom": 120, "cohesive_energy_eV_per_atom": 4.8, "band_gap_eV": 4.4, "gap_is_direct": false, "least_direct_gap_eV": 4.41, "density_g_per_cm3": 1.29, "volume_Å3_per_atom": 7.96, "magnetic_order": "none", "covalent_groups_of_non_metals_per_formula_unit": {"C16H20O": 1}, "dimensions_of_bonding": 0, "is_polar": false, "nearest_neighbours_Å": {"H–O": 0.97, "C–H": 1.08, "C–C": 1.33, "C–O": 1.43}, "neighbours": {"C1, C2, C3, C6 and C13": "2 H at 1.09 to 1.10 Å (105 to 107° apart) and 2 C at 1.49 to 1.53 Å (C–C–C 111 to 113°)", "C4, C5, C11, C14, C15 and C16": "1 H at 1.08 to 1.09 Å and 2 C at 1.33 to 1.49 Å (C–C–C 120 to 123°)", "C7 and C9": "1 H at 1.10 Å and 3 C at 1.51 to 1.56 Å", "C8": "1 O at 1.43 Å and 3 C (2 at 1.53 and 1 at 1.56 Å)", "C10": "3 C (2 at 1.40 and 1 at 1.51 Å)", "C12": "1 H at 1.09 Å and 2 C at 1.33 and 1.51 Å (C–C–C 124°)", "H1, H2, H3, H4, H5, H6, H7, H8, H9, H10, H11, H12, H13, H14, H15, H16, H18, H19 and H20": "1 C at 1.08 to 1.10 Å", "H17": "1 O at 0.97 Å, facing 1 O at 2.24 Å (O–H···O 118°)", "O": "1 H at 0.97 Å and 1 C at 1.43 Å"}, "lowest_mixture_of_other_formulas": [{"formula": "CH4", "space_group": "I-43m", "share_of_atoms": 0.608, "formation_energy_eV_per_atom": -0.258, "structure_is_from": "the Materials Project"}, {"formula": "C", "share_of_atoms": 0.311}, {"formula": "H2O", "space_group": "R-3", "share_of_atoms": 0.081, "formation_energy_eV_per_atom": -1.067, "structure_is_from": "the Materials Project"}], "energy_above_that_mixture_meV_per_atom": 120}, "structure": {"cell": {"a": 6.071, "b": 10.369, "c": 10.941, "alpha": 115.42, "beta": 102.49, "gamma": 97}, "sites": [["C", "2i", 0.0159, 0.1846, 0.1524], ["C", "2i", 0.0512, 0.0858, 0.2222], ["C", "2i", 0.0754, 0.1666, 0.3802], ["C", "2i", 0.0657, 0.6929, 0.0984], ["C", "2i", 0.1106, 0.757, 0.2446], ["C", "2i", 0.1295, 0.7649, 0.5956], ["C", "2i", 0.1634, 0.665, 0.664], ["C", "2i", 0.1876, 0.7443, 0.8226], ["C", "2i", 0.1941, 0.6298, 0.8792], ["C", "2i", 0.2446, 0.7003, 0.0382], ["C", "2i", 0.336, 0.8314, 0.3337], ["C", "2i", 0.3582, 0.5352, 0.8293], ["C", "2i", 0.3699, 0.5993, 0.6369], ["C", "2i", 0.4368, 0.521, 0.7207], ["C", "2i", 0.4705, 0.7744, 0.1287], ["C", "2i", 0.4845, 0.1596, 0.7248], ["H", "2i", 0.0305, 0.2528, 0.7112], ["H", "2i", 0.0127, 0.8782, 0.9618], ["H", "2i", 0.0067, 0.5745, 0.6163], ["H", "2i", 0.0173, 0.5582, 0.8336], ["H", "2i", 0.1099, 0.3659, 0.9713], ["H", "2i", 0.0883, 0.0905, 0.4251], ["H", "2i", 0.0982, 1.0096, 0.8298], ["H", "2i", 0.1071, 0.7011, 0.4819], ["H", "2i", 0.1738, 0.272, 0.1926], ["H", "2i", 0.2044, 0.0431, 0.2055], ["H", "2i", 0.2377, 0.2533, 0.437], ["H", "2i", 0.2899, 0.8522, 0.6409], ["H", "2i", 0.3079, 0.1029, 0.6562], ["H", "2i", 0.3303, 0.5243, 0.5234], ["H", "2i", 0.3721, 0.8799, 0.4477], ["H", "2i", 0.3878, 0.2218, 0.9165], ["H", "2i", 0.4239, 0.9039, 0.9901], ["H", "2i", 0.4105, 0.4738, 0.8853], ["H", "2i", 0.4464, 0.551, 0.3091], ["H", "2i", 0.5178, 0.6878, 0.6614], ["O", "2i", 0.4026, 0.8547, 0.889]], "relaxed_in": "r²SCAN+rVV10", "before_relaxation": {"source": "a measured one from the Crystallography Open Database", "space_group": "P-1", "cell": {"a": 6.238, "b": 10.589, "c": 11.108, "alpha": 114.9, "beta": 103.5, "gamma": 96.47}, "sites": [["C", "2i", 0.0045, 0.183, 0.1529], ["C", "2i", 0.0411, 0.0859, 0.2218], ["C", "2i", 0.0707, 0.1659, 0.3777], ["C", "2i", 0.0794, 0.6931, 0.0948], ["C", "2i", 0.1248, 0.7534, 0.2386], ["C", "2i", 0.1282, 0.7674, 0.598], ["C", "2i", 0.1661, 0.6695, 0.6664], ["C", "2i", 0.1926, 0.7464, 0.8229], ["C", "2i", 0.2017, 0.6354, 0.8797], ["C", "2i", 0.2525, 0.7023, 0.0371], ["C", "2i", 0.3431, 0.8241, 0.3269], ["C", "2i", 0.3626, 0.5426, 0.8311], ["C", "2i", 0.368, 0.6054, 0.6409], ["C", "2i", 0.4354, 0.5291, 0.7246], ["C", "2i", 0.4725, 0.773, 0.1274], ["C", "2i", 0.4833, 0.1656, 0.7286], ["H", "2i", 0.001, 0.2566, 0.7236], ["H", "2i", 0.028, 0.8725, 0.9487], ["H", "2i", 0.032, 0.5895, 0.6259], ["H", "2i", 0.039, 0.5705, 0.8379], ["H", "2i", 0.078, 0.355, 0.9671], ["H", "2i", 0.091, 0.099, 0.4231], ["H", "2i", 0.092, 0.998, 0.8249], ["H", "2i", 0.104, 0.7075, 0.4952], ["H", "2i", 0.147, 0.2611, 0.1918], ["H", "2i", 0.179, 0.047, 0.2082], ["H", "2i", 0.215, 0.246, 0.428], ["H", "2i", 0.275, 0.8432, 0.6368], ["H", "2i", 0.325, 0.1167, 0.6657], ["H", "2i", 0.336, 0.5365, 0.5384], ["H", "2i", 0.376, 0.8637, 0.4276], ["H", "2i", 0.403, 0.2221, 0.9135], ["H", "2i", 0.41, 0.904, 0.974], ["H", "2i", 0.411, 0.4885, 0.8845], ["H", "2i", 0.462, 0.5363, 0.2999], ["H", "2i", 0.499, 0.6829, 0.6642], ["O", "2i", 0.403, 0.8539, 0.8885]]}}, "measured": ["Measured at 200 K: a = 6.238 Å, b = 10.589 Å, c = 11.108 Å, α = 114.90°, β = 103.50° and γ = 96.47° (Dunet et al., Organic letters, 2008; COD 1504486). The relaxed volume is 6.2% smaller. In the measured cell, the relaxed fractional coordinates put every atom but H within 0.13 Å of its measured place, and every H within 0.26 Å. A measured place of H is often rough, above all where it was found with X-rays, which hardly see H and put it too near the atom that it is bonded to."], "notes_on_the_results": {"notes": ["DFT reaches this structure both by itself and after a learned potential has taken the relaxation's first steps. No distortion of lower symmetry was looked for, except any that an order of spins or orbitals brings, so the crystal may be unstable against one.", "Its volume ends 6% smaller than in the measured structure from which it began. The calculation leaves out thermal and zero-point expansion.", "The strongest bonds, judged by their lengths, form separate C₁₆H₂₀O groups, and the shortest contact between those is H–H at 1.99 Å. Between atoms other than H it is O–O at 2.83 Å.", "No moments survive from a start with parallel spins.", "The band gap is indirect, from the zone-boundary point k = (0.5, 0, −0.5) to the zone-boundary point k = (0.5, −0.5, 0). The least direct gap lies at a point near k = (−0.47, 0.28, 0.31). Here k is in the reciprocal axes of the conventional cell."]}, "run_times": {"relaxation_and_ground_state": ["The learned potential PET-MAD, first guess at the structure, which DFT may not use (74 atoms): 68 s on 4 vCPUs (AMD EPYC).", "r²SCAN+rVV10 single point, 2 runs (74 atoms, 16 k-points, spin-polarised): 10 to 20 s each on 16 vCPUs.", "r²SCAN+rVV10 relaxation, 4 runs (74 atoms): from 10 s (16 k-points, 2 steps) to 64 s (96 k-points, 2 steps) on 16 vCPUs (Intel Xeon), summing to 2.3 min.", "r²SCAN+rVV10 single point with band energies, 3 runs (74 atoms, 16 k-points): from 18 s (bands at 15 k-points) to 33 s (bands at 86 k-points) on 16 vCPUs (Intel Xeon), summing to 73 s.", "Together these used 68 vCPU-minutes."]}}